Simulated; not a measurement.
{"what": "The passage of one NH₃ molecule from the gas through monolayer h-BN with a triangular 16-atom hole (ten B and six N) whose 12 rim atoms are replaced by O.", "series": ["Gases through monolayer h-BN with a triangular 16-atom hole (ten B and six N) whose 12 rim atoms are replaced by O (the gas changes)", "NH₃ through openings in monolayer h-BN (the opening changes)"], "method": "Plane-wave PAW DFT in VASP 6.6.1, with Gaussian smearing of 0.01 eV, and a correction of the energy for the cell's dipole. Structures, and every value that names no other method, are from r²SCAN+rVV10 on Γ alone, at its own lattice constant. Structures, paths and vibrations are on quicker settings (450 eV, coarser grids and softer datasets), and the values under energies are single points at 500 eV. At each minimum and top the next lower total moment was tried too. So was the next higher, if the free guest and the empty sheet have that much, if moments were opposed, or if the gap for turning a spin was under 1.2 eV. Where a low-lying state had two or more unpaired electrons on separate atoms, one start with those opposed was tried as well. The values of HSE06+D3(BJ), rev-vdW-DF2, RPBE+D3(0) are single points at those structures, from r²SCAN+rVV10's lowest spin state and any of another total within 0.4 eV, and not their own minima or saddles. D3 is added by the library dftd3, with no three-body term. The periodic cell is neutral, with one guest, and the sheet free-standing, with no substrate or field. Spin is collinear, with no spin–orbit coupling. Energies are static, with no zero-point or thermal terms, except where they say so.", "search": "The learned potential PET-MAD-S 1.6 proposed the structures. It relaxed the gas from 36 random places and turns within the sheet, each at a fixed height and within 4.0 Å of the defect's middle, and from ten above it. From 2 of the lowest of those in which the gas and the sheet stayed whole, it pulled the gas out to both sides, which gave 2 whole ways through. r²SCAN+rVV10 followed the lowest 2 unlike ones from end to end, by our own optimiser: each image was relaxed across the path, with a spring to its proposed place, and the saddles of any highest humps were then converged with no spring. A saddle's order was tested only in the gas's own vibrations. Minima were relaxed in r²SCAN+rVV10 with every atom free and the cell fixed. No way was tried on which the gas comes out in pieces or changes atoms with the sheet, and reactions weren't searched for, so a lower route or minimum may exist.", "lab_check": "This kind missed four of its five marks against measurements, in r²SCAN+rVV10, one of them only for want of two rates. The barriers out of bilayer silica's cage for Ar, Kr and Xe are 1% under, 11% over and 22% over those that we infer from release temperatures on Ru (Zhong et al., Adv. Funct. Mater. 29, 1806583), so their rise from Ar to Xe is 57% too steep. Ten wells on graphene are 19% deeper in all than values scaled from graphite's, and neon's twice as deep. Three wells' heights are within 4%. Of twelve measured limits on rates through perfect sheets, ten are met, and for two we have no rate. We found no measured barrier for a known vacancy, boundary or hole, so those are unchecked.", "known_errors": "The search can miss a lower path or minimum. Eight random cases were searched again, harder and from another seed: seven gave the same within 2 meV, and one a top 16% higher. In cells 1.8 times as large, three cases on graphene and h-BN had tops and wells within 7%. The other functionals are at the main one's lattice constant, so part of their spread is strain. In graphene and h-BN, RPBE gains about 0.8 eV for each Å by which the sheet's bonds lengthen in all, which can be most of a low barrier, and rev-vdW-DF2 a third of that. On the chalcogenides that turns the relaxations' noise into up to 0.01 eV, or all of helium's well. ", "definitions": "Energies count from the free, relaxed gas and the empty sheet, unless they say otherwise. The path runs from above the sheet to below it. A height is that of the gas's centre of mass over the sheet's middle plane, as that lies about the opening. A well is a minimum in which the gas is whole, and none of its atoms lies within 1.2 times their covalent radii's sum of one of the sheet's. A minimum that fails that test counts as bonded, but for a noble gas's. The energy that is simply called the well's is that of the lowest before the path's first hump, or where the faces are alike or, as here, a flat sheet buckles by under 0.3 Å, of any deeper one after its last, whose mirror image would come first. One within the opening is any between the first and last humps, and can lie outside the sheet. The contacts are the shortest, and the tightest for the atoms' covalent radii, and needn't be whole shells. An element's widening is the mean move, away from the gas and within the sheet's plane, of its atom that is nearest to the gas and any up to 0.3 Å further. A tilt is the angle of the line from its N to the mean of its H from the upward normal.", "empty_sheet": {"cell": "B54O12N46", "lattice_constant_A": 2.498, "faces_are_alike": false, "widest_straight_channel_radius_to_the_nuclei_A": 3.88, "buckling_A": 0.17, "cell_moment_muB": 0, "gap_between_the_cells_levels_at_Γ_eV": {"r²SCAN+rVV10": 5.56, "HSE06+D3(BJ)": 6.05}, "about": "This is the lowest form that was found from starts near the plain cut. One whose atoms have hopped to other sites could be lower.", "largest_move_as_the_opening_relaxed_A": 0.14}, "free_gas": {"bonds_A": ["N–H 1.015", "N–H 1.015", "N–H 1.015"], "moment_muB": 0}, "outcome": "In r²SCAN+rVV10 the path's images show no hump of over 0.02 eV, so no saddle was climbed. At the sheet's middle they still lie 0.10 eV over the relaxed well, on the quicker settings, so a gas that has settled there may meet a barrier of about that size.", "energies": {"well_over_the_free_gas_eV": {"r²SCAN+rVV10": -0.255, "HSE06+D3(BJ)": -0.207, "rev-vdW-DF2": -0.238, "RPBE+D3(0)": -0.251}}, "agreement": {"well_over_the_free_gas": "The 4 functionals span 0.048 eV (19% of r²SCAN+rVV10's value), and agree on the sign."}, "well": {"height_A": 2.34, "from_the_axis_A": 3.56, "tilt_degrees": 94, "own_bonds_A": ["N–H 1.018", "N–H 1.016", "N–H 1.016"], "closest_contacts_A": ["H to O 2.44", "N to B 3.03", "H to O 2.57", "N to O 3.01", "N to O 3.07", "H to B 2.88"], "bader_charge_e": 0.01, "largest_move_of_a_sheet_atom_A": 0.21, "cell_moment_muB": 0, "gap_between_the_cells_levels_at_Γ_eV": {"r²SCAN+rVV10": 5.19, "HSE06+D3(BJ)": 5.9}}, "path": {"about": "In r²SCAN+rVV10 on the quicker settings, with the smearing's entropy. Here energies count from the first image, in which the gas is already near the sheet, at about -0.04 eV from the free gas. The images include the saddles that were climbed. The others are only roughly relaxed, on springs, and can lie a few per cent over those. Of two humps that mirror each other only one was climbed.", "images_height_A": [3.64, 3.09, 2.57, 2.11, 1.67, 1.25, 0.76, 0.24, -0.28, -0.82, -1.3, -1.73, -1.85, -1.93, -2.06, -2.23, -2.49, -2.62, -2.75, -3.06, -3.62], "images_eV": [0.0, -0.03, -0.05, -0.06, -0.06, -0.04, -0.04, -0.09, -0.16, -0.18, -0.17, -0.16, -0.16, -0.18, -0.2, -0.2, -0.2, -0.19, -0.18, -0.16, -0.09], "images_tilt_degrees": [98, 100, 95, 89, 81, 73, 61, 34, 11, 3, 7, 8, 11, 21, 29, 41, 63, 79, 85, 89, 90], "other_paths_tops_eV": [-0.07]}, "structures": {"about": "Cartesian positions in Å, from r²SCAN+rVV10, of the guest and then of 30 of the sheet's atoms about its way.", "cell": [[19.986, 0.0, 0.0], [-9.993, 17.309, 0.0], [0.0, 0.0, 14.0]], "empty": ["B -2.45 4.35 -0.03", "O -1.22 3.69 -0.04", "B 2.54 -4.30 -0.05", "N 3.77 -5.04 -0.01", "O 2.58 -2.90 -0.06", "O 3.81 -0.78 -0.06", "B 0.00 4.35 -0.02", "O 1.22 3.69 -0.04", "N 0.00 5.79 0.02", "B 5.02 -4.33 0.02", "B 3.76 -2.17 -0.04", "N 5.01 -2.89 0.01", "B 4.99 -0.05 -0.04", "N 6.25 -0.75 0.00", "O 5.03 1.33 -0.06", "B 2.45 4.35 -0.03", "O 3.66 3.69 -0.05", "B 1.24 6.51 0.03", "N 2.48 5.79 0.00", "B 6.26 -2.18 0.02", "B 7.49 -0.01 0.00", "B 6.19 2.09 -0.05", "N 7.48 1.43 -0.03", "B 4.91 4.31 -0.05", "N 6.16 3.56 -0.05", "N 4.98 5.76 -0.03", "O -3.81 -0.78 -0.04", "B -3.76 -2.17 -0.02", "O -2.58 -2.90 -0.04", "O 1.36 -5.02 -0.07"], "well": ["N 3.49 0.93 2.27", "H 3.49 1.68 1.58", "H 2.73 0.31 1.99", "H 3.21 1.35 3.16", "B -2.45 4.35 0.00", "O -1.22 3.69 0.00", "B 2.55 -4.30 -0.14", "N 3.78 -5.04 -0.05", "O 2.59 -2.91 -0.20", "O 3.81 -0.79 -0.25", "B 0.00 4.35 0.03", "O 1.22 3.69 0.01", "N 0.00 5.79 0.07", "B 5.02 -4.33 0.01", "B 3.77 -2.17 -0.16", "N 5.02 -2.89 -0.03", "B 5.00 -0.05 -0.17", "N 6.25 -0.75 -0.04", "O 5.04 1.32 -0.27", "B 2.45 4.35 0.01", "O 3.66 3.69 -0.01", "B 1.24 6.51 0.09", "N 2.48 5.79 0.04", "B 6.26 -2.18 0.02", "B 7.49 -0.01 -0.03", "B 6.19 2.09 -0.16", "N 7.48 1.43 -0.09", "B 4.91 4.31 -0.06", "N 6.16 3.56 -0.12", "N 4.98 5.76 -0.03", "O -3.81 -0.78 -0.07", "B -3.77 -2.17 -0.03", "O -2.58 -2.90 -0.07", "O 1.37 -5.02 -0.17"]}, "run_times": ["r²SCAN+rVV10 relaxations of the perfect sheet's unit in VASP, at eight lattice constants (2 atoms): 412 s on 8 vCPUs (AMD EPYC).", "starting structures, relaxed by the learned potential PET-MAD-S 1.6, 2 runs (112 atoms): 98 to 314 s each on 4 vCPUs (AMD EPYC).", "r²SCAN+rVV10 relaxation in VASP, with any trials of other spin states, 6 runs (112 to 116 atoms): 2,691 to 11,978 s each on 16 vCPUs (AMD EPYC, Intel Xeon).", "r²SCAN+rVV10 relaxation in VASP, with any trials of other spin states (4 atoms): 164 s on 8 vCPUs (AMD EPYC).", "a search for resting places and paths, by the learned potential PET-MAD-S 1.6 (116 atoms): 2,141 s on 8 vCPUs (AMD EPYC).", "r²SCAN+rVV10 relaxation of one image across its path, in VASP, 65 runs (116 atoms): 276 to 3,174 s each on 16 vCPUs (AMD EPYC, Intel Xeon).", "r²SCAN+rVV10 search for a saddle in VASP, which didn't settle, 6 runs (116 atoms): 4,491 to 14,500 s each on 16 vCPUs (AMD EPYC, Intel Xeon).", "r²SCAN+rVV10 search for a saddle in VASP, with the guest's vibrations and any trials of other spin states there (116 atoms): 9,936 s on 16 vCPUs (Intel Xeon).", "single points in VASP, with any trials of other spin states, by r²SCAN+rVV10, rev-vdW-DF2, RPBE+D3(0), 2 runs (112 to 116 atoms): 1,114 to 2,301 s each on 16 vCPUs (AMD EPYC).", "single points in VASP, with any trials of other spin states, by r²SCAN+rVV10, HSE06+D3(BJ), 2 runs (112 to 116 atoms): 909 to 1,352 s each on 32 vCPUs (Intel Xeon).", "the guest's vibrations by finite differences, in r²SCAN+rVV10, in VASP (4 atoms): 1,007 s on 8 vCPUs (AMD EPYC).", "single points in VASP, with any trials of other spin states, by r²SCAN+rVV10, rev-vdW-DF2, RPBE+D3(0) (4 atoms): 316 s on 8 vCPUs (AMD EPYC).", "single points in VASP, with any trials of other spin states, by r²SCAN+rVV10, HSE06+D3(BJ) (4 atoms): 176 s on 8 vCPUs (AMD EPYC).", "single points in VASP, with any trials of other spin states, by r²SCAN+rVV10 (4 atoms): 69 s on 8 vCPUs (AMD EPYC)."]}